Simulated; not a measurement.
{"material": "amorphous SiO₂/largely crystalline HfO₂ with an oxide layer of 75% Lu and 25% Ge", "family": "dipole layers between amorphous silica and largely crystalline hafnia", "design": {"dopant": "Ge", "codopant": "Lu", "share": 75}, "added_cations_1e14_per_cm2": {"Ge": 1.81, "Lu": 5.44}, "method": "Learned potentials made this structure. NEP89 quenched the two films, and PET-MAD relaxed them, and then, with every mass set to 25 u, melted the middle of the stack at 5000 K, held it at 3200 K for 4.5 ps, cooled it to 1400 K in 9 ps and then to 100 K, and relaxed it. r²SCAN at 500 eV (PAW, Γ point, dipole correction) then relaxed it for up to 12 steps, towards 0.12 eV/Å. Atoms tagged 0 stayed where the potentials put them, and those tagged 2 moved as one body. The undoped stacks' and crystalline oxides' values were calculated beforehand in the DFT code, with the same PAW files. A threshold shift is the vacuum step of a blank, which is the same stack with a layer of HfO₂, less this stack's.", "check_against_measurements": "This method missed its check: for six elements, differences between mean shifts were 0.32 V off, where 0.25 was allowed and predicting no change gives 0.44. That supports a large change's direction, and not its size. The other quantities are unchecked. No measured shift was compared for Ge. No measured shift was compared for Lu.", "limits": "There is no silicon channel, gate metal or fixed charge, and the layer was put at the interface by hand. The potentials have no explicit long-range electrostatics. PET-MAD's energies favour large dipoles more than r²SCAN's do, so it probably exaggerates differences between layers. The slab's free faces can set its gap. The melt's height is fixed by an assumed volume for each oxide, which the added thickness mostly repeats.", "note": "This is one small glass. Its step scatters from glass to glass by 0.6 to 1.2 V, depending on the layer, so only the mean of many is a prediction. A state's shares are as the DFT code divides it among the atoms, and another division would give other shares.", "zero_of_the_shifts": "The blank only adds HfO₂ to HfO₂, which should shift nothing, yet its vacuum step lies 0.26 ± 0.05 V from that of the stack with no layer, for an unknown cause. So the zero of these shifts is unsure by about that much, and those from the blank were mostly more negative than the measured ones. This layer's mean shift is negative from the blank and positive from the stack with no layer, so the calculation doesn't show which way it moves a threshold.", "threshold_shift_of_all_cells_V": {"mean": -0.256, "standard_error": 0.082, "cells": 127, "mean_from_the_stack_with_no_layer": 0.015}, "r2SCAN": {"vacuum_step_hafnia_less_silica_eV": -1.21, "slab_gap_eV": 3.769, "highest_filled_state_shares": {"Si": 0.03, "O": 0.72, "Hf": 0.0, "Lu": 0.25, "Ge": 0.0}, "lowest_empty_state_shares": {"Si": 0.0, "O": 0.51, "Hf": 0.22, "Lu": 0.01, "Ge": 0.26}, "threshold_shift_V": -0.873, "largest_force_left_eV_per_angstrom": 0.114, "dopants": {"Ge": {"effective_coordination_number": 3.9, "oxygen_bond_angstrom": 1.776, "share_of_its_oxygens_on_Si": 0.25, "share_of_its_oxygens_on_Hf": 0.75}, "Lu": {"effective_coordination_number": 4.96, "oxygen_bond_angstrom": 2.17, "share_of_its_oxygens_on_Si": 0.72, "share_of_its_oxygens_on_Hf": 0.44}}, "Si_O_Si_bridges": 38, "oxygens_on_one_Si": 19, "O_O_bonds": 0}, "structure_from_the_learned_potentials": {"cell_angstrom": [10.5, 10.5, 29.0], "elements": "Si Si Si O O Si O Si O O O O O Si O Si O Si O O O Si O O Si O O O O O Si Si Si O Si Si O Si O O O O Si O Si O O O O O Si Si O O O Si Si O O O Si O O Si O O O O O O O O Hf O O O Hf O O O O O O O O O O O Hf Hf O O O O Hf O Hf Hf Hf Hf Hf O O O O Hf O Hf O Hf Hf O O O O Hf O O Hf O Hf Hf Hf O O Hf Hf O Hf Hf O O O O Hf O O O O O O O O O O Lu O O Lu O O Ge O O Ge O Lu O Lu O Lu O O Lu O", "tags": "100000100111101010100010000011111100110000011010001111111110111101101000122212212212222111111221112121211212122211211122211221112212212111221221111111111111111111111", "positions_angstrom": [[2.267, 7.797, 15.405], [4.351, 6.326, 8.842], [2.448, 8.462, 7.994], [2.838, 4.144, 6.154], [7.627, 9.33, 5.296], [5.653, 1.527, 7.743], [5.157, 0.762, 9.055], [7.677, 0.293, 5.99], [6.146, 0.677, 6.424], [9.737, 5.606, 12.137], [8.347, 7.641, 12.246], [2.2, 3.881, 10.315], [5.74, 8.274, 12.85], [7.079, 5.138, 6.096], [9.703, 2.577, 15.024], [1.261, 4.443, 6.403], [1.871, 5.491, 12.665], [0.442, 7.311, 6.344], [4.69, 9.031, 10.487], [1.574, 8.473, 6.61], [0.241, 3.421, 5.602], [9.214, 2.897, 5.919], [7.218, 5.207, 12.466], [8.537, 1.519, 5.26], [8.112, 7.9, 5.926], [5.745, 7.101, 8.684], [7.882, 7.853, 7.547], [10.353, 6.924, 7.795], [0.428, 1.473, 11.711], [7.165, 9.492, 10.87], [0.132, 7.484, 9.294], [9.696, 2.19, 10.934], [8.26, 6.106, 11.657], [10.072, 3.602, 10.184], [7.291, 6.694, 8.536], [4.309, 4.074, 6.832], [5.311, 0.32, 12.254], [7.926, 6.382, 16.147], [3.362, 9.729, 8.342], [4.557, 2.524, 7.144], [8.149, 4.062, 5.534], [8.451, 0.153, 7.408], [8.473, 1.536, 8.276], [9.478, 8.392, 9.965], [4.081, 10.258, 9.655], [7.405, 5.312, 7.688], [1.414, 8.464, 9.266], [3.285, 7.091, 7.908], [7.002, 2.208, 8.346], [9.685, 7.836, 5.492], [5.744, 9.345, 11.699], [6.438, 4.832, 13.86], [7.923, 6.286, 10.039], [3.021, 8.517, 14.102], [8.616, 2.278, 12.14], [8.608, 8.926, 11.245], [3.996, 1.27, 12.04], [9.115, 1.237, 9.727], [0.634, 6.102, 10.153], [4.376, 4.826, 8.267], [0.718, 6.302, 11.986], [4.002, 6.218, 10.386], [2.884, 0.898, 13.174], [0.897, 4.351, 9.626], [0.984, 4.418, 8.023], [3.129, 0.536, 10.74], [4.378, 2.762, 11.866], [9.368, 2.627, 7.516], [8.79, 4.952, 16.136], [7.318, 6.586, 5.362], [1.026, 5.926, 5.766], [5.529, 4.662, 5.906], [1.25, 10.226, 19.675], [3.774, 6.496, 21.918], [6.261, 1.249, 23.677], [3.774, 9.995, 21.92], [6.28, 3.049, 19.602], [6.303, 6.496, 21.72], [1.056, 6.492, 21.741], [10.371, 2.561, 17.856], [6.26, 4.747, 23.674], [3.462, 1.242, 23.738], [2.928, 9.655, 18.891], [8.701, 8.243, 23.74], [1.016, 4.742, 23.697], [6.261, 8.252, 23.67], [9.03, 2.989, 21.926], [2.419, 1.473, 16.606], [6.446, 9.95, 19.587], [4.018, 8.15, 17.768], [5.309, 8.228, 19.922], [0.211, 8.292, 20.14], [7.73, 2.249, 17.031], [6.303, 10.002, 21.716], [2.313, 6.493, 23.321], [10.182, 9.88, 18.284], [1.003, 6.331, 19.643], [3.658, 4.931, 18.578], [10.148, 1.24, 22.221], [8.978, 1.162, 18.346], [7.554, 9.994, 23.305], [2.306, 1.54, 19.408], [1.058, 9.994, 21.74], [7.586, 1.385, 19.708], [5.455, 8.497, 16.007], [2.312, 2.991, 23.32], [5.07, 6.331, 18.055], [10.145, 4.74, 22.223], [7.692, 10.105, 17.784], [7.554, 6.493, 23.308], [2.312, 9.993, 23.321], [9.03, 9.991, 21.924], [2.37, 4.682, 20.092], [5.076, 1.115, 20.003], [6.305, 2.992, 21.718], [1.029, 3.164, 19.545], [7.539, 6.788, 17.649], [7.445, 4.566, 19.3], [7.553, 2.99, 23.307], [3.461, 8.243, 23.737], [4.892, 4.745, 22.201], [9.31, 1.083, 13.6], [6.587, 6.397, 19.404], [1.058, 2.987, 21.738], [3.776, 2.994, 21.922], [6.513, 10.165, 16.107], [3.867, 1.119, 18.134], [10.31, 4.722, 20.09], [4.891, 8.247, 22.199], [4.893, 1.245, 22.201], [1.949, 4.127, 17.735], [1.017, 8.244, 23.698], [8.7, 4.74, 23.738], [7.958, 0.105, 14.672], [10.146, 8.243, 22.223], [5.073, 4.776, 20.116], [10.332, 1.299, 20.076], [4.923, 0.823, 15.925], [1.017, 1.244, 23.698], [8.703, 1.239, 23.739], [4.893, 5.12, 13.543], [9.031, 6.492, 21.928], [3.46, 4.744, 23.736], [2.686, 6.856, 18.713], [6.673, 5.96, 15.08], [1.347, 10.151, 12.15], [0.786, 7.357, 15.115], [2.518, 9.004, 16.522], [9.842, 8.414, 14.086], [8.514, 7.692, 15.468], [7.942, 8.278, 19.709], [8.236, 3.327, 15.759], [5.197, 9.997, 17.992], [4.691, 3.039, 18.218], [9.414, 8.28, 18.733], [0.46, 10.396, 14.135], [3.581, 4.682, 11.704], [3.347, 6.726, 16.004], [3.1, 0.092, 15.109], [0.688, 7.898, 12.209], [1.07, 3.0, 16.246], [9.434, 9.902, 12.212], [10.225, 6.88, 18.136], [4.848, 7.217, 14.391], [6.996, 3.442, 14.499]]}, "structure_after_r2SCAN": {"cell_angstrom": [10.5, 10.5, 29.0], "elements": "Si Si Si O O Si O Si O O O O O Si O Si O Si O O O Si O O Si O O O O O Si Si Si O Si Si O Si O O O O Si O Si O O O O O Si Si O O O Si Si O O O Si O O Si O O O O O O O O Hf O O O Hf O O O O O O O O O O O Hf Hf O O O O Hf O Hf Hf Hf Hf Hf O O O O Hf O Hf O Hf Hf O O O O Hf O O Hf O Hf Hf Hf O O Hf Hf O Hf Hf O O O O Hf O O O O O O O O O O Lu O O Lu O O Ge O O Ge O Lu O Lu O Lu O O Lu O", "tags": "100000100111101010100010000011111100110000011010001111111110111101101000122212212212222111111221112121211212122211211122211221112212212111221221111111111111111111111", "positions_angstrom": [[2.096, 7.867, 15.275], [4.351, 6.326, 8.842], [2.448, 8.462, 7.994], [2.838, 4.144, 6.154], [7.627, 9.33, 5.296], [5.653, 1.527, 7.743], [5.157, 0.764, 9.054], [7.677, 0.293, 5.99], [6.146, 0.677, 6.424], [9.676, 5.684, 12.166], [8.322, 7.748, 12.171], [2.092, 3.875, 10.342], [5.758, 8.381, 12.837], [7.079, 5.138, 6.096], [9.544, 2.766, 14.902], [1.261, 4.443, 6.403], [1.81, 5.585, 12.644], [0.442, 7.311, 6.344], [4.631, 9.055, 10.498], [1.574, 8.473, 6.61], [0.241, 3.421, 5.602], [9.214, 2.897, 5.919], [7.116, 5.355, 12.409], [8.537, 1.519, 5.26], [8.112, 7.9, 5.926], [5.745, 7.101, 8.684], [7.882, 7.853, 7.547], [10.353, 6.924, 7.795], [0.339, 1.628, 11.737], [7.112, 9.56, 10.785], [0.107, 7.524, 9.281], [9.617, 2.287, 10.896], [8.222, 6.197, 11.637], [9.963, 3.693, 10.133], [7.291, 6.694, 8.536], [4.309, 4.074, 6.832], [5.264, 0.391, 12.197], [7.795, 6.616, 15.994], [3.362, 9.729, 8.342], [4.557, 2.524, 7.144], [8.149, 4.062, 5.534], [8.451, 0.153, 7.408], [8.473, 1.536, 8.276], [9.441, 8.467, 9.883], [4.059, 10.282, 9.644], [7.405, 5.312, 7.688], [1.41, 8.473, 9.261], [3.285, 7.091, 7.908], [7.002, 2.208, 8.346], [9.685, 7.836, 5.492], [5.719, 9.418, 11.66], [6.316, 4.989, 13.783], [7.948, 6.322, 10.014], [2.832, 8.62, 13.966], [8.484, 2.377, 12.044], [8.568, 9.021, 11.15], [3.955, 1.341, 11.972], [9.134, 1.253, 9.715], [0.576, 6.136, 10.15], [4.376, 4.826, 8.267], [0.65, 6.385, 11.967], [3.957, 6.26, 10.374], [2.812, 1.002, 13.08], [0.829, 4.394, 9.617], [0.984, 4.418, 8.023], [3.087, 0.598, 10.679], [4.369, 2.825, 11.794], [9.368, 2.627, 7.516], [8.71, 5.226, 15.938], [7.318, 6.586, 5.362], [1.026, 5.926, 5.766], [5.529, 4.662, 5.906], [1.101, 10.528, 19.427], [3.626, 6.802, 21.665], [6.113, 1.555, 23.424], [3.626, 10.301, 21.666], [6.174, 3.343, 19.33], [6.155, 6.802, 21.467], [0.908, 6.798, 21.488], [10.257, 2.804, 17.609], [6.112, 5.053, 23.421], [3.313, 1.548, 23.485], [2.794, 9.96, 18.687], [8.553, 8.549, 23.487], [0.867, 5.048, 23.444], [6.113, 8.558, 23.417], [8.882, 3.295, 21.672], [2.276, 1.66, 16.424], [6.314, 10.256, 19.35], [3.888, 8.423, 17.64], [5.139, 8.534, 19.686], [0.051, 8.594, 19.895], [7.568, 2.672, 17.011], [6.155, 10.308, 21.463], [2.164, 6.799, 23.068], [10.043, 10.177, 18.025], [0.847, 6.62, 19.399], [3.514, 5.216, 18.302], [10.0, 1.546, 21.967], [8.839, 1.452, 18.144], [7.406, 10.3, 23.052], [2.163, 1.833, 19.195], [0.909, 10.3, 21.486], [7.449, 1.65, 19.521], [5.217, 8.691, 15.857], [2.164, 3.297, 23.067], [4.943, 6.62, 17.847], [9.997, 5.046, 21.97], [7.544, 10.418, 17.546], [7.405, 6.799, 23.054], [2.164, 10.299, 23.068], [8.882, 10.297, 21.67], [2.225, 4.963, 19.82], [4.934, 1.432, 19.766], [6.157, 3.298, 21.464], [0.89, 3.456, 19.292], [7.417, 7.027, 17.489], [7.334, 4.876, 19.17], [7.405, 3.296, 23.053], [3.313, 8.549, 23.484], [4.744, 5.051, 21.948], [9.218, 1.236, 13.512], [6.432, 6.669, 19.214], [0.91, 3.293, 21.485], [3.628, 3.3, 21.668], [6.329, 10.331, 15.89], [3.738, 1.422, 17.942], [10.168, 5.013, 19.831], [4.743, 8.553, 21.946], [4.745, 1.551, 21.947], [1.819, 4.362, 17.48], [0.868, 8.55, 23.444], [8.551, 5.046, 23.485], [7.83, 0.294, 14.532], [9.998, 8.549, 21.97], [4.924, 5.057, 19.858], [10.182, 1.596, 19.832], [4.782, 1.012, 15.655], [0.869, 1.55, 23.444], [8.555, 1.545, 23.486], [4.765, 5.23, 13.477], [8.883, 6.798, 21.675], [3.312, 5.05, 23.482], [2.549, 7.127, 18.522], [6.528, 6.14, 14.98], [1.272, 10.248, 12.078], [0.616, 7.421, 14.967], [2.314, 9.084, 16.384], [9.729, 8.57, 13.975], [8.314, 7.956, 15.312], [7.802, 8.61, 19.478], [8.134, 3.593, 15.65], [5.063, 10.297, 17.773], [4.569, 3.326, 17.953], [9.269, 8.585, 18.492], [0.373, 10.535, 14.07], [3.502, 4.723, 11.667], [3.173, 6.785, 15.841], [2.922, 0.19, 15.009], [0.61, 7.986, 12.109], [0.977, 3.21, 16.001], [9.38, 10.019, 12.108], [10.09, 7.196, 17.883], [4.67, 7.338, 14.272], [6.873, 3.61, 14.421]]}, "run_times": ["melt and quench of 2 cells with the learned potential PET-MAD, 64 runs (165 atoms): 2,014 to 6,081 s each on 4 vCPUs (AMD EPYC, Intel Xeon).", "r²SCAN relaxation, 128 runs (165 atoms): 111 to 1,196 s each on 16 vCPUs (AMD EPYC, Intel Xeon).", "HSE06 single point, 4 runs (165 atoms): 721 to 975 s each on 16 vCPUs (AMD EPYC, Intel Xeon)."]}